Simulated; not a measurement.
{"formula": "Ti6Mn5Co", "space_group": "Immm", "property": "magnetocrystalline anisotropy and orbital moments", "method": {"name": "r²SCAN with spin–orbit coupling, in the projected form, by second variation, summed by tetrahedra", "program": "dft", "known_error": "On 20 ferromagnetic metals in our tests, given their measured structures and orders, it had the measured easy direction for 16 and the anisotropy constant within a factor of two for 10, but another order can reverse its sign. r²SCAN has no unique form for spins that can tilt. On 60 random magnets with small cells, in the DFT code but with smearing, older PAW data and coarser k-meshes, the spin–orbit part in its multicollinear form, which we trust less, differed from the projected form's by a median of 21%, and had the other sign for 6. In the projected form, second variation came within 10% of self-consistent runs for 56 of the 58 of those that had both."}, "notes": ["The anisotropy field is 2K/M, the magnetic hardness is √(K/μ₀M²), and the bound on the energy product is for a coercivity as large as that field.", "The anisotropy is for 0 K, and includes the dipolar energy. We haven't tested the orbital moments against measurements.", "An element's sites are numbered as they come in the structure.", "The remaining notes are on the crystal's structure and ground state.", "r²SCAN puts the magnetic metals Cr, Fe and Co too low in energy beside many of their compounds, so one that has been made can seem unstable, most of all where that element is among its competing phases.", "r²SCAN can give a metal moments that are too large, or that the real one lacks, and can choose the wrong order."], "structure": {"cell": {"a": 4.238, "b": 6.037, "c": 12.64}, "sites": [["Ti", "4g", 0, 0.2545, 0], ["Ti", "8l", 0, 0.2477, 0.3322], ["Mn", "2b", 0, 0.5, 0.5], ["Mn", "4i", 0, 0, 0.1632], ["Mn", "4j", 0.5, 0, 0.3315], ["Co", "2c", 0.5, 0.5, 0]], "relaxed_in": "r²SCAN", "starting_structure": "a calculated one from the Alexandria database"}, "values": {"anisotropy_constant_MJ_per_m3": 0.016, "anisotropy_energy_meV_per_magnetic_atom": 0.0026, "easy_axis": "b", "hard_axis": "c", "direction_is_clear_of_the_k_point_error": true, "anisotropy_field_T": 0.14, "magnetic_hardness_parameter": 0.51, "bound_on_the_energy_product_kJ_per_m3": 15, "spin_magnetisation_T": 0.27, "orbital_moments_μB": {"spins along b": {"Ti1": -0.011, "Ti2": -0.011, "Mn1": 0.011, "Mn2": 0.011, "Mn3": 0.011, "Co": 0.04}, "spins along a": {"Ti1": -0.01, "Ti2": -0.011, "Mn1": 0.013, "Mn2": 0.012, "Mn3": 0.012, "Co": 0.044}}}, "ground_state": {"method": "r²SCAN", "program": "dft", "energy_above_hull_meV_per_atom": 13, "magnetic_order": "ferrimagnetic"}, "notes_on_the_results": {"notes": ["Spin–orbit coupling is added to the collinear state by second variation. In r²SCAN the spin moments within atomic spheres are Ti1 −0.70, Ti2 −0.68, Mn1 2.26, Mn2 1.84, Mn3 1.38, Co 1.04 μB. The magnetic atoms are taken to be those of Mn1, Mn2, Mn3 and Co.", "The easiest direction is b. Spins along a cost 0.0026 meV per magnetic atom more, and along c, the hardest, 0.0059. The barrier between the first two is K = 0.0156 MJ/m³, to within about 0.0036 from the k-points and how they are summed.", "In meV per magnetic atom, the energy along a less that along b is made of +0.0051 from spin–orbit coupling in second variation with smearing, +0.0011 from removing the smearing and −0.0036 from the dipolar fields between the atoms (without a sample's shape). Half the change in each element's spin–orbit energy is Ti +0.0015, Mn +0.0015, Co +0.0019. That splits what two elements cause together equally between them, and would add up to the first part if second order were exact.", "Orbital moments are means over a site's atoms, projected on orthogonalised (Löwdin) atomic orbitals, in second variation, and positive where parallel to the atom's spin.", "The dipolar part is summed over the spin density of the run without spin–orbit coupling. It leaves out each atom's field on itself, taking an atom to be all the points that lie nearest to it. With touching spheres as the atoms, it would be −0.0037 meV per magnetic atom, in place of −0.0036.", "In its projected form, r²SCAN sees the spin density only along the direction that is being tested, so a tilt of the spins away from that direction has no exchange field.", "The finest k-mesh has 1,944 points. The directions' energies are summed on it by tetrahedra, which have no smearing but converge more slowly with the k-mesh. The density, the spin and orbital moments and the elements' shares have a Gaussian smearing of 0.1 eV. The PAW data and the cutoff, of 561 eV, are the defaults of the DFT code."]}, "run_times": {"this_property": ["r²SCAN single point (12 atoms, 243 k-points, spin-polarised): 52 s on 8 vCPUs (Intel Xeon).", "NumPy and SciPy, dipolar sum over the spin density: 9 s on 8 vCPUs (Intel Xeon).", "r²SCAN single point with force-theorem magnetic anisotropy, continued from the converged state (12 atoms, 243 k-points, 1,944-point k-mesh for the non-self-consistent bands, spin-polarised): 6.7 min on 8 vCPUs (Intel Xeon).", "Together these used 61 vCPU-minutes."]}}